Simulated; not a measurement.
{"formula": "C7H5ONS", "space_group": "P2_1", "property": "orbital make-up of the electronic states", "method": {"name": "r²SCAN+rVV10, with Löwdin's projections of the states", "program": "our DFT code", "known_error": "In our tests on 61 crystals, our DFT code and VASP agreed within 0.05 eV on a centre and 1 point on a share nine times in ten, but another choice of orbitals often changes a share by 10 to 60% of itself, and typically moves a centre by 0.1 eV, or by 0.3 for an early metal's d and 0.7 for a metal's p."}, "notes": ["Our DFT code projects the states on free atoms' orbitals, made orthogonal by Löwdin's method, and our own script averages over energy, so counts and shares are approximate.", "A shell's centre is the mean energy of the middle 80% of its filled states, over all its element's atoms, and its marks are the means around their 10% and 90% points. Its count includes its share of the bonds, so a formally empty shell has one too.", "Energies are from the valence-band top, and states are counted down to −12 eV. A shell may have gaps between its marks, so its centre is a mean and needn't be a level. Weight in a distant band can pull a mark far out, and the centre too.", "The shares of the highest filled and the lowest empty state are means over any states that are degenerate with them. Those within 0.3 eV can differ, since a flatter band nearby can outweigh that state.", "The rest of the states lies in shells that aren't named, such as most elements' outer s, or in no orbital, as between the atoms.", "The remaining notes are on the crystal's structure and ground state.", "In a crystal of molecules, the gap in r²SCAN+rVV10 was typically 35 to 45% narrower than by G₀W₀ in our tests."], "caution": "Some of these results are doubtful; see the notes after them.", "structure": {"cell": {"a": 4.307, "b": 8.89, "c": 8.272, "beta": 92.06}, "sites": [["C", "2a", 0.0525, 0, 0.1856], ["C", "2a", 0.0716, 0.7346, 0.6832], ["C", "2a", 0.0767, 0.1555, 0.198], ["C", "2a", 0.1173, 0.4136, 0.7114], ["C", "2a", 0.2431, 0.6492, 0.5769], ["C", "2a", 0.2666, 0.493, 0.5909], ["C", "2a", 0.356, 0.0771, 0.991], ["H", "2a", 0.0575, 0.8558, 0.6742], ["H", "2a", 0.1345, 0.2926, 0.7234], ["H", "2a", 0.3626, 0.7047, 0.4806], ["H", "2a", 0.3488, 0.3048, 0.0597], ["H", "2a", 0.4048, 0.4324, 0.5056], ["O", "2a", 0.2243, 0.9529, 0.0577], ["N", "2a", 0.2674, 0.1984, 0.075], ["S", "2a", 0.4178, 0.5648, 0.1657]], "relaxed_in": "r²SCAN+rVV10", "starting_structure": "a measured one from the Crystallography Open Database"}, "values": {"filled_shells": {"C 2p": {"electrons_per_atom": 2.7, "centre_eV": -5.21, "lower_mark_eV": -10.0, "upper_mark_eV": -1.1}, "H 1s": {"electrons_per_atom": 0.7, "centre_eV": -6.41, "lower_mark_eV": -10.7, "upper_mark_eV": -3.6}, "O 2p": {"electrons_per_atom": 4.3, "centre_eV": -6.23, "lower_mark_eV": -11.0, "upper_mark_eV": -3.0}, "N 2p": {"electrons_per_atom": 3.7, "centre_eV": -7.12, "lower_mark_eV": -11.5, "upper_mark_eV": -2.1}, "S 3p": {"electrons_per_atom": 4.4, "centre_eV": -1.53, "lower_mark_eV": -5.0, "upper_mark_eV": -0.2}}, "shares_within_0.3_eV_of_the_valence_band_top_percent": {"S 3p": 42, "C 2p": 42, "N 2p": 11, "O 2p": 3, "the rest": 1}, "shares_within_0.3_eV_of_the_conduction_band_bottom_percent": {"C 2p": 71, "S 3p": 13, "N 2p": 5, "O 2p": 4, "H 1s": 1, "the rest": 6}, "shares_of_the_highest_filled_state_percent": {"C 2p": 50, "S 3p": 32, "N 2p": 13, "O 2p": 4, "the rest": 1}, "shares_of_the_lowest_empty_state_percent": {"C 2p": 69, "S 3p": 14, "N 2p": 5, "O 2p": 5, "the rest": 7}}, "ground_state": {"method": "r²SCAN+rVV10", "program": "our DFT code", "energy_above_hull_meV_per_atom": 226, "magnetic_order": "none"}, "notes_on_the_results": {"notes": ["What a shell has below the lowest energy that is counted, as in the 2s bands of N, O and F, is left out, so its count can be short. That limit may run through a band here, so the marks and centres of C 2p, H 1s, O 2p and N 2p may depend on it."]}, "run_times": {"this_property": ["Our DFT code, r²SCAN+rVV10 single point with density of states (30 atoms, 54 k-points, 637-point k-mesh for the density of states): 85 s on 16 vCPUs (AMD EPYC)."]}}